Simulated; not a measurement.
{"formula": "SrCaSn", "space_group": "Pnma", "property": "relaxed structure and formation energy", "method": {"name": "r²SCAN", "program": "dft", "known_error": "On alloys and other crystals with few anions or none in our tests, it missed measured formation enthalpies by 0.05 eV per atom and volumes by 1.5% on average."}, "notes": ["A learned potential took the relaxation's first steps, and DFT finished it. No distortion of lower symmetry was looked for, except any that an order of spins or orbitals brings, so the crystal may be unstable against one.", "The values with spin–orbit coupling rest on a further run, with no atom moved. All the others leave it out.", "The hull is built from a list of measured and predicted phases of these elements, in the same method. Most of those were relaxed by a learned potential and then loosely by DFT, which in a few left the potential's cell as it was.", "Our list of phases has no other structure of this formula, so none was compared."], "caution": "Some of these results are doubtful; see the notes after them.", "values": {"formation_energy_eV_per_atom": -0.808, "energy_above_hull_meV_per_atom": 0, "cohesive_energy_eV_per_atom": 3.19, "band_gap_eV": 0.6, "gap_is_direct": true, "least_direct_gap_eV": 0.6, "density_g_per_cm3": 3.9, "volume_Å3_per_atom": 35.0, "magnetic_order": "none", "formation_energy_with_spin_orbit_eV_per_atom": -0.809, "band_gap_with_spin_orbit_eV": 0.56, "least_direct_gap_with_spin_orbit_eV": 0.56, "dimensions_of_bonding": 3, "is_polar": false, "nearest_neighbours_Å": {"Ca–Sn": 3.19, "Sr–Sn": 3.47}, "neighbours": {"Sr": "5 Sn (1 at 3.47, 2 at 3.61 and 2 at 3.74 Å), 6 Ca at 3.79 to 3.98 Å and 4 Sr (2 at 4.36 and 2 at 4.42 Å)", "Ca": "4 Sn (2 at 3.19, 1 at 3.23 and 1 at 3.26 Å), 6 Sr at 3.79 to 3.98 Å and 2 Ca at 3.86 Å", "Sn": "4 Ca (2 at 3.19, 1 at 3.23 and 1 at 3.26 Å) and 5 Sr (1 at 3.47, 2 at 3.61 and 2 at 3.74 Å)"}, "lowest_mixture_of_other_formulas": [{"formula": "SrCa3Sn2", "space_group": "Pmc2_1", "share_of_atoms": 0.667, "formation_energy_eV_per_atom": -0.781, "structure_is_from": "Alexandria"}, {"formula": "Sr2Sn", "space_group": "Pnma", "share_of_atoms": 0.333, "formation_energy_eV_per_atom": -0.753, "structure_is_from": "the Materials Project"}], "energy_above_that_mixture_meV_per_atom": -36}, "measured": ["Measured at an unlisted temperature: a = 8.421 Å, b = 5.168 Å and c = 9.685 Å (Liu and Corbett, Journal of Solid State Chemistry 179, 830, 2006; COD 1528699). The relaxed volume is 0.4% smaller. In the measured cell, the relaxed fractional coordinates put every atom within 0.04 Å of its measured place.", "Measured: volume 35.12 Å³/atom (diffraction)."], "structure": {"cell": {"a": 8.455, "b": 5.17, "c": 9.608}, "sites": [["Sr", "4c", 0.0211, 0.25, 0.182], ["Ca", "4c", 0.1488, 0.25, 0.5714], ["Sn", "4c", 0.2653, 0.25, 0.8916]], "relaxed_in": "r²SCAN", "before_relaxation": {"source": "a measured one from the Crystallography Open Database", "space_group": "Pnma", "cell": {"a": 8.421, "b": 5.168, "c": 9.685}, "sites": [["Sr", "4c", 0.0215, 0.25, 0.1811], ["Ca", "4c", 0.1507, 0.25, 0.5708], ["Sn", "4c", 0.2619, 0.25, 0.8898]]}}, "notes_on_the_results": {"notes": ["With a gap as narrow as this crystal's, r²SCAN can put the wrong valley lowest, as it does in Ge.", "The formation energy is relative to fcc Sr (ferromagnetic in r²SCAN, unlike the real metal; the moments lower it by about 8 meV per atom), fcc Ca and grey Sn.", "The relaxed crystal is itself among the listed phases, one from the Materials Project, and the Materials Project or the COD lists a sample in its space group.", "No moments survive from a start with parallel spins.", "The band gap is direct, at Γ.", "At its size, the gap in r²SCAN is typically 20 to 40% too narrow, by our tests, and can be under half the real one."]}, "run_times": {"relaxation_and_ground_state": ["r²SCAN single point, 3 runs (12 atoms): from 6 s (45 k-points) to 21 s (24 k-points, spin-polarised) on 4 vCPUs (AMD EPYC), summing to 39 s.", "r²SCAN relaxation (12 atoms, 54 k-points, 6 steps): 24 s on 16 vCPUs (AMD EPYC).", "r²SCAN single point with band energies (12 atoms, 60 k-points, bands at 87 k-points): 17 s on 16 vCPUs (AMD EPYC).", "r²SCAN single point with band energies, 2 runs (12 atoms, 60 k-points): 10 s (bands at 4 k-points) and 11 s (bands at 7 k-points) on 4 vCPUs (AMD EPYC).", "r²SCAN+SOC single point with band energies (12 atoms, 45 k-points, bands at 13 k-points): 53 s on 16 vCPUs (AMD EPYC).", "Together these used 29 vCPU-minutes."]}}